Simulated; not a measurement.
{"material": "MgEr on Si(111)", "family": "metallic compounds on silicon and germanium", "design": {"semiconductor": "Si", "face": "(111)", "contact": "MgEr"}, "name": "MgEr on Si(111)", "semiconductor": "Si", "semiconductor_face": "(111)", "contact": "MgEr", "contact_structure": "relaxed from COD 1524576", "contact_space_group": "Pm-3m", "spin": "none, so any magnetic order is left out", "terminating_element": null, "segregated_element": null, "method": "Periodic cells of alternating semiconductor and contact, each with two interfaces and its own orientation of the contact, which takes the strain. The learned potential PET-MAD chose each cell's endings and arrangement. Our DFT code then relaxed all but the semiconductor's middle in r²SCAN (PAW, 480 eV). That build's own runs of the bulk crystals set its energies and levels against tables of the crystals' lattices, energies of formation and HSE06 band edges. The potential searched each cell twice, on slabs with 6 and with 12 Å of the contact, and the first structure was kept unless the second was over 0.02 J/m² lower by that potential. A barrier joins r²SCAN's Fermi level to the bulk's HSE06 band edges through the electrostatic potential in that middle, with spin–orbit coupling in the valence edge. It and the interface energy are means of the cell's two interfaces. The interface energy is against the bulk semiconductor and the strained contact, whose strain energy is the learned potential's, at the chemical potentials given, which are in the middle of any range that is left free, and against the pure element for any added atoms. That with no reservoir has each cell at the potentials that favour it least, of those that the two crystals allow. A relaxation has settled once its forces are under 0.12 eV/Å and the next step promises under 0.03 eV, or once they are under 0.35 eV/Å and two steps have gained under 0.03 eV.", "check_against_measurements": {"summary": "This method failed its comparison with measurements on such contacts. Against published barriers of 12 compound contacts on Si and Ge, half of them sputtered nitrides and most with one reading, it was 0.30 eV off (root mean square). The difference between two contacts was 0.36 eV off, which is worse than the 0.26 eV of predicting none, and had the right sign in only 7 of 18 pairs that differ by 0.2 eV or more. Three of the nitrides, including the worst miss, had an amorphous layer at the interface, which the calculation lacks, but it fails without them too. SiGe and interface energies are unchecked. So these values are this method's, and aren't known to be a real contact's.", "properties": {}}, "notes": ["the 4f electrons of Er are held in the core, as for a trivalent atom", "every interface is clean and at 0 K; the search lets the outer 3 to 4 Å of each crystal mix, which for a reactive metal can take up most or all of the contact, as that may be only 11 Å thick", "the search is short and can miss the lowest arrangement, and the barriers have no image lowering or band bending", "the k-mesh is shifted to leave out the zone's centre, so states at a band's very edge aren't sampled; a negative barrier means that the Fermi level lies in the band, and its size is rough", "VASP supplied the band edges' small steps from the k-mesh to the true extrema, and the spin–orbit shift", "the learned potential was given Y in place of Er"], "caution": "Some of these results are doubtful; see the notes after them.", "electron_barrier_eV": 0.26, "hole_barrier_eV": 0.85, "hse06_band_gap_eV": 1.12, "interface_energy_J_per_m2": null, "interface_energy_with_no_reservoir_J_per_m2": null, "values_are": "means over the cells", "cells_without_a_result": 0, "barrier_standard_error_eV": 0.1, "barrier_standard_error_is": "from the 0.14 eV by which such a contact's cells usually scatter", "chemical_potentials_against_the_elements_eV": {"Si": 0.0, "Mg": -0.08, "Er": -0.08}, "cells": [{"contact_face": "(111)", "contact_strains_percent": [-4.4, -4.4], "area_angstrom2": 89.7, "formula": "Er26Mg22Si100", "electron_barrier_eV": 0.27, "hole_barrier_eV": 0.85, "interface_energy_J_per_m2": null, "k_mesh": [4, 4, 1], "largest_force_eV_per_angstrom": 0.063, "relaxation_settled": true, "thickest_mixed_layer_angstrom": 3.2, "contact_atoms": 48, "contact_atoms_over_3.6_angstrom_from_the_semiconductors": 18, "structure_from_the_learned_potential": {"lattice_angstrom": [[-1.923, 9.993, 0.0], [-7.693, -6.662, 0.0], [1.866, 9.405, 36.784]], "species": ["Er", "Er", "Er", "Er", "Mg", "Mg", "Mg", "Mg", "Si", "Si", "Er", "Si", "Er", "Er", "Si", "Si", "Si", "Er", "Si", "Si", "Si", "Si", "Si", "Si", "Er", "Si", "Si", "Si", "Si", "Si", "Si", "Si", "Si", "Si", "Si", "Si", "Si", "Si", "Si", "Si", "Si", "Si", "Si", "Si", "Si", "Si", "Si", "Si", "Si", "Si", "Si", "Si", "Si", "Si", "Si", "Si", "Si", "Si", "Si", "Si", "Si", "Si", "Si", "Si", "Si", "Si", "Si", "Si", "Si", "Si", "Si", "Si", "Si", "Si", "Si", "Si", "Si", "Si", "Si", "Si", "Si", "Si", "Si", "Si", "Si", "Si", "Si", "Si", "Si", "Si", "Si", "Si", "Si", "Si", "Si", "Si", "Si", "Si", "Si", "Si", "Si", "Si", "Si", "Si", "Si", "Si", "Si", "Si", "Si", "Mg", "Er", "Er", "Er", "Mg", "Si", "Si", "Er", "Si", "Er", "Si", "Mg", "Mg", "Mg", "Mg", "Er", "Er", "Er", "Er", "Mg", "Mg", "Mg", "Mg", "Er", "Er", "Er", "Er", "Mg", "Mg", "Mg", "Mg", "Er", "Er", "Er", "Er", "Mg", "Mg", "Mg", "Mg"], "cartesian_positions_angstrom": [[-8.307, 1.021, -15.796], [-7.978, -2.773, -15.17], [-4.602, 0.294, -15.066], [-4.031, 4.141, -14.504], [-0.782, 0.081, -14.954], [-4.727, -3.232, -14.161], [-2.211, 6.319, -13.396], [-6.715, 2.871, -13.659], [-2.315, 1.834, -13.754], [-1.593, 3.83, -12.642], [-6.597, -0.821, -12.448], [-9.066, 2.054, -12.867], [-2.632, -0.844, -12.381], [-7.328, -5.035, -12.372], [-4.652, 6.239, -12.24], [-4.513, 1.668, -12.484], [-6.489, 4.898, -11.636], [-3.823, 3.929, -10.604], [-5.858, -3.125, -10.665], [-2.304, 9.325, -10.648], [-4.664, 0.247, -10.575], [-8.356, -2.899, -10.466], [-3.172, 7.04, -10.479], [-8.592, -0.484, -10.446], [-7.026, 2.104, -10.411], [-1.778, 3.304, -8.316], [-3.868, 0.068, -8.328], [-9.558, 3.247, -8.315], [-5.713, -3.315, -8.318], [-5.656, 3.348, -8.257], [-3.828, 6.696, -8.232], [-7.779, -0.028, -8.205], [-1.876, 1.081, -7.529], [-7.63, 4.443, -7.516], [-3.735, 4.446, -7.478], [-5.779, 1.124, -7.457], [-3.837, -2.176, -7.498], [-7.608, -2.234, -7.429], [-1.93, 7.766, -7.378], [-7.693, -2.221, -5.104], [-1.923, 7.773, -5.104], [-5.77, 1.11, -5.104], [-7.693, 4.442, -5.104], [-1.923, 1.11, -5.104], [-3.846, 4.442, -5.104], [-3.846, -2.221, -5.104], [-5.77, -1.11, -4.318], [-7.693, 2.221, -4.318], [-3.846, 2.221, -4.318], [-5.77, 5.552, -4.318], [-7.693, -4.442, -4.318], [-1.923, 5.552, -4.318], [-1.923, -1.11, -4.318], [-5.77, -1.11, -1.963], [-7.693, 2.221, -1.963], [-3.846, 2.221, -1.963], [-5.77, 5.552, -1.963], [-7.693, -4.442, -1.963], [-1.923, 5.552, -1.963], [-1.923, -1.11, -1.963], [-3.846, 0.0, -1.178], [-5.77, 3.331, -1.178], [-1.923, 3.331, -1.178], [-3.846, 6.662, -1.178], [-5.77, -3.331, -1.178], [-7.693, 0.0, -1.178], [-1.923, 9.993, -1.178], [-3.846, 0.0, 1.178], [-5.77, 3.331, 1.178], [-1.923, 3.331, 1.178], [-3.846, 6.662, 1.178], [-5.77, -3.331, 1.178], [-7.693, 0.0, 1.178], [-1.923, 9.993, 1.178], [-1.923, 1.11, 1.963], [-3.846, 4.442, 1.963], [-7.693, -2.221, 1.963], [-1.923, 7.773, 1.963], [-3.846, -2.221, 1.963], [-5.77, 1.11, 1.963], [-7.693, 4.442, 1.963], [-1.923, 1.11, 4.318], [-3.846, 4.442, 4.318], [-7.693, -2.221, 4.318], [-1.923, 7.773, 4.318], [-3.846, -2.221, 4.318], [-5.77, 1.11, 4.318], [-7.693, 4.442, 4.318], [-7.693, -4.442, 5.104], [-1.923, 5.552, 5.104], [-5.77, -1.11, 5.104], [-7.693, 2.221, 5.104], [-1.923, -1.11, 5.104], [-3.846, 2.221, 5.104], [-5.77, 5.552, 5.104], [-7.68, 2.243, 7.464], [-7.72, -4.394, 7.394], [-1.929, -1.181, 7.445], [-5.789, 5.52, 7.453], [-5.811, -1.108, 7.528], [-3.861, 2.251, 7.488], [-1.912, 5.548, 7.456], [-7.709, -6.605, 8.18], [-5.791, -3.371, 8.343], [-1.93, 3.343, 8.288], [-5.791, 3.335, 8.453], [-3.817, 0.008, 8.314], [-3.843, 6.56, 8.344], [-7.779, 0.062, 8.451], [-8.07, 3.31, 10.331], [-5.962, -1.42, 10.548], [-3.263, 8.596, 10.345], [-5.821, 5.722, 10.449], [-7.88, -4.324, 10.18], [-2.41, 1.893, 11.739], [-8.051, 0.636, 10.855], [-2.154, 4.943, 10.731], [-3.64, 0.18, 10.652], [-5.471, 2.144, 11.327], [-5.042, -2.874, 12.987], [-7.198, 4.37, 12.922], [-4.064, 6.812, 12.89], [-7.132, -0.451, 13.368], [-3.638, 3.486, 13.484], [-5.572, 5.456, 15.157], [-9.336, 2.168, 13.557], [-3.615, -0.352, 13.457], [-7.855, -3.82, 13.379], [-5.576, -2.12, 15.662], [-1.791, 1.116, 15.678], [-5.928, 2.11, 14.812], [-2.086, 5.512, 14.736], [-3.682, 3.432, 16.821], [-7.778, 0.339, 16.608], [-3.604, 7.967, 16.319], [-8.355, 4.135, 16.414], [-5.752, 5.768, 18.332], [-9.439, 2.299, 18.792], [-4.31, 0.181, 17.234], [-8.239, -2.953, 16.65], [-1.809, 1.89, 19.153], [-6.333, -1.945, 19.057], [-2.36, 5.758, 18.937], [-6.242, 2.473, 18.714], [-4.096, 3.878, 20.77], [-7.927, 0.368, 20.95], [-4.642, 8.409, 19.347], [-8.271, 4.866, 20.02]]}, "structure_relaxed_in_r2scan": {"lattice_angstrom": [[-1.923, 9.993, 0.0], [-7.693, -6.662, 0.0], [1.779, 9.443, 36.549]], "species": ["Er", "Er", "Er", "Er", "Mg", "Mg", "Mg", "Mg", "Si", "Si", "Er", "Si", "Er", "Er", "Si", "Si", "Si", "Er", "Si", "Si", "Si", "Si", "Si", "Si", "Er", "Si", "Si", "Si", "Si", "Si", "Si", "Si", "Si", "Si", "Si", "Si", "Si", "Si", "Si", "Si", "Si", "Si", "Si", "Si", "Si", "Si", "Si", "Si", "Si", "Si", "Si", "Si", "Si", "Si", "Si", "Si", "Si", "Si", "Si", "Si", "Si", "Si", "Si", "Si", "Si", "Si", "Si", "Si", "Si", "Si", "Si", "Si", "Si", "Si", "Si", "Si", "Si", "Si", "Si", "Si", "Si", "Si", "Si", "Si", "Si", "Si", "Si", "Si", "Si", "Si", "Si", "Si", "Si", "Si", "Si", "Si", "Si", "Si", "Si", "Si", "Si", "Si", "Si", "Si", "Si", "Si", "Si", "Si", "Si", "Mg", "Er", "Er", "Er", "Mg", "Si", "Si", "Er", "Si", "Er", "Si", "Mg", "Mg", "Mg", "Mg", "Er", "Er", "Er", "Er", "Mg", "Mg", "Mg", "Mg", "Er", "Er", "Er", "Er", "Mg", "Mg", "Mg", "Mg", "Er", "Er", "Er", "Er", "Mg", "Mg", "Mg", "Mg"], "cartesian_positions_angstrom": [[-8.286, 0.998, -15.628], [-8.079, -2.742, -15.083], [-4.597, 0.39, -15.002], [-3.983, 4.224, -14.519], [-0.813, 0.166, -14.905], [-4.767, -3.12, -14.25], [-2.112, 6.347, -13.261], [-6.678, 2.948, -13.691], [-2.351, 1.863, -13.706], [-1.634, 3.829, -12.59], [-6.509, -0.891, -12.417], [-9.082, 2.203, -12.841], [-2.623, -0.803, -12.38], [-7.352, -4.974, -12.332], [-4.644, 6.286, -12.29], [-4.521, 1.695, -12.438], [-6.474, 4.955, -11.611], [-3.854, 3.996, -10.614], [-5.905, -3.123, -10.642], [-2.353, 9.357, -10.622], [-4.642, 0.2, -10.57], [-8.413, -2.892, -10.434], [-3.166, 7.038, -10.481], [-8.575, -0.478, -10.45], [-6.958, 2.126, -10.528], [-1.812, 3.304, -8.31], [-3.869, 0.054, -8.323], [-9.561, 3.246, -8.303], [-5.731, -3.326, -8.304], [-5.679, 3.325, -8.297], [-3.839, 6.684, -8.243], [-7.752, -0.024, -8.218], [-1.887, 1.082, -7.521], [-7.627, 4.428, -7.515], [-3.77, 4.434, -7.479], [-5.76, 1.127, -7.455], [-3.844, -2.183, -7.493], [-7.63, -2.232, -7.424], [-1.925, 7.752, -7.39], [-7.693, -2.221, -5.104], [-1.923, 7.773, -5.104], [-5.77, 1.11, -5.104], [-7.693, 4.442, -5.104], [-1.923, 1.11, -5.104], [-3.846, 4.442, -5.104], [-3.846, -2.221, -5.104], [-5.77, -1.11, -4.318], [-7.693, 2.221, -4.318], [-3.846, 2.221, -4.318], [-5.77, 5.552, -4.318], [-7.693, -4.442, -4.318], [-1.923, 5.552, -4.318], [-1.923, -1.11, -4.318], [-5.77, -1.11, -1.963], [-7.693, 2.221, -1.963], [-3.846, 2.221, -1.963], [-5.77, 5.552, -1.963], [-7.693, -4.442, -1.963], [-1.923, 5.552, -1.963], [-1.923, -1.11, -1.963], [-3.846, 0.0, -1.178], [-5.77, 3.331, -1.178], [-1.923, 3.331, -1.178], [-3.846, 6.662, -1.178], [-5.77, -3.331, -1.178], [-7.693, 0.0, -1.178], [-1.923, 9.993, -1.178], [-3.846, 0.0, 1.178], [-5.77, 3.331, 1.178], [-1.923, 3.331, 1.178], [-3.846, 6.662, 1.178], [-5.77, -3.331, 1.178], [-7.693, 0.0, 1.178], [-1.923, 9.993, 1.178], [-1.923, 1.11, 1.963], [-3.846, 4.442, 1.963], [-7.693, -2.221, 1.963], [-1.923, 7.773, 1.963], [-3.846, -2.221, 1.963], [-5.77, 1.11, 1.963], [-7.693, 4.442, 1.963], [-1.923, 1.11, 4.318], [-3.846, 4.442, 4.318], [-7.693, -2.221, 4.318], [-1.923, 7.773, 4.318], [-3.846, -2.221, 4.318], [-5.77, 1.11, 4.318], [-7.693, 4.442, 4.318], [-7.693, -4.442, 5.104], [-1.923, 5.552, 5.104], [-5.77, -1.11, 5.104], [-7.693, 2.221, 5.104], [-1.923, -1.11, 5.104], [-3.846, 2.221, 5.104], [-5.77, 5.552, 5.104], [-7.661, 2.238, 7.461], [-7.71, -4.396, 7.41], [-1.922, -1.187, 7.447], [-5.767, 5.501, 7.463], [-5.803, -1.117, 7.514], [-3.852, 2.24, 7.487], [-1.9, 5.508, 7.454], [-7.694, -6.621, 8.184], [-5.769, -3.377, 8.36], [-1.927, 3.326, 8.337], [-5.765, 3.319, 8.464], [-3.813, 0.002, 8.302], [-3.817, 6.551, 8.35], [-7.765, 0.043, 8.416], [-8.087, 3.3, 10.357], [-5.902, -1.406, 10.491], [-3.29, 8.612, 10.334], [-5.769, 5.72, 10.459], [-7.849, -4.213, 10.255], [-2.432, 1.929, 11.773], [-7.986, 0.639, 10.8], [-2.092, 4.982, 10.75], [-3.613, 0.217, 10.641], [-5.442, 2.186, 11.277], [-5.039, -2.867, 12.887], [-7.219, 4.376, 12.9], [-4.032, 6.811, 12.884], [-7.139, -0.46, 13.284], [-3.672, 3.545, 13.429], [-5.646, 5.557, 15.11], [-9.377, 2.196, 13.561], [-3.576, -0.362, 13.416], [-7.859, -3.861, 13.403], [-5.675, -2.062, 15.576], [-1.791, 1.121, 15.682], [-5.96, 2.135, 14.72], [-2.08, 5.514, 14.704], [-3.766, 3.531, 16.717], [-7.84, 0.405, 16.532], [-3.609, 7.935, 16.224], [-8.329, 4.066, 16.289], [-5.791, 5.776, 18.266], [-9.502, 2.33, 18.675], [-4.348, 0.235, 17.084], [-8.261, -2.987, 16.693], [-2.106, 1.966, 19.148], [-6.33, -1.774, 18.969], [-2.281, 5.691, 18.756], [-6.228, 2.432, 18.599], [-4.252, 4.041, 20.584], [-7.987, 0.403, 20.858], [-4.669, 8.411, 19.295], [-8.414, 4.973, 19.767]]}}, {"contact_face": "(111)", "contact_strains_percent": [-4.4, -4.4], "area_angstrom2": 89.7, "formula": "Er26Mg21Si110", "electron_barrier_eV": 0.26, "hole_barrier_eV": 0.86, "interface_energy_J_per_m2": null, "rough_electron_barriers_at_the_semiconductors_upper_and_lower_faces_from_the_field_in_its_middle_eV": [0.16, 0.36], "k_mesh": [4, 4, 1], "largest_force_eV_per_angstrom": 0.087, "relaxation_settled": true, "thickest_mixed_layer_angstrom": 3.5, "contact_atoms": 47, "contact_atoms_over_3.6_angstrom_from_the_semiconductors": 18, "structure_from_the_learned_potential": {"lattice_angstrom": [[-1.923, 9.993, 0.0], [-7.693, -6.662, 0.0], [0.42, 4.047, 37.781]], "species": ["Er", "Er", "Er", "Er", "Mg", "Mg", "Mg", "Mg", "Er", "Er", "Si", "Si", "Si", "Si", "Si", "Si", "Er", "Si", "Er", "Si", "Er", "Si", "Si", "Si", "Si", "Si", "Si", "Si", "Si", "Si", "Si", "Si", "Si", "Si", "Si", "Si", "Si", "Si", "Si", "Si", "Si", "Si", "Si", "Si", "Si", "Si", "Si", "Si", "Si", "Si", "Si", "Si", "Si", "Si", "Si", "Si", "Si", "Si", "Si", "Si", "Si", "Si", "Si", "Si", "Si", "Si", "Si", "Si", "Si", "Si", "Si", "Si", "Si", "Si", "Si", "Si", "Si", "Si", "Si", "Si", "Si", "Si", "Si", "Si", "Si", "Si", "Si", "Si", "Si", "Si", "Si", "Si", "Si", "Si", "Si", "Si", "Si", "Si", "Si", "Si", "Si", "Si", "Si", "Si", "Si", "Si", "Si", "Si", "Si", "Si", "Er", "Si", "Si", "Si", "Mg", "Si", "Si", "Er", "Si", "Si", "Si", "Si", "Si", "Si", "Er", "Si", "Er", "Er", "Si", "Mg", "Mg", "Mg", "Mg", "Er", "Er", "Er", "Er", "Mg", "Mg", "Mg", "Mg", "Er", "Er", "Er", "Er", "Mg", "Mg", "Mg", "Mg", "Er", "Er", "Er", "Er", "Mg", "Mg", "Mg", "Mg"], "cartesian_positions_angstrom": [[-3.262, 1.55, -15.683], [-3.507, 6.422, -15.122], [-7.075, -1.775, -15.375], [-8.046, 2.84, -15.194], [-6.768, 5.83, -14.718], [-5.902, 0.812, -14.039], [-1.385, -0.283, -14.033], [-4.96, 3.608, -13.716], [-1.755, 3.744, -13.154], [-4.035, -1.779, -12.745], [-3.509, 1.248, -12.769], [-6.474, -3.493, -12.69], [-7.026, -1.101, -12.605], [-3.968, 5.826, -12.418], [-7.061, -5.879, -12.467], [-7.103, 2.69, -12.406], [-1.533, 7.409, -12.135], [-3.798, 3.02, -11.181], [-6.36, 4.958, -10.804], [-4.042, 7.262, -10.557], [-5.648, 0.865, -10.576], [-2.771, -0.334, -10.623], [-5.845, -2.305, -10.524], [-8.089, -1.516, -10.496], [-0.677, 0.776, -10.481], [-1.592, 3.02, -10.32], [-5.792, 3.29, -8.416], [-7.772, -0.089, -8.413], [-3.898, 6.662, -8.283], [-3.744, -0.04, -8.327], [-5.735, -3.324, -8.277], [-7.7, -6.598, -8.296], [-1.928, 3.32, -8.061], [-5.778, 1.063, -7.553], [-1.942, 7.782, -7.533], [-3.914, 4.419, -7.486], [-7.661, 4.415, -7.482], [-3.848, -2.218, -7.435], [-7.662, -2.241, -7.418], [-1.919, 1.093, -7.389], [-7.693, -2.221, -5.104], [-1.923, 7.773, -5.104], [-5.77, 1.11, -5.104], [-7.693, 4.442, -5.104], [-1.923, 1.11, -5.104], [-3.846, 4.442, -5.104], [-3.846, -2.221, -5.104], [-5.77, -1.11, -4.318], [-7.693, 2.221, -4.318], [-3.846, 2.221, -4.318], [-5.77, 5.552, -4.318], [-7.693, -4.442, -4.318], [-1.923, 5.552, -4.318], [-1.923, -1.11, -4.318], [-5.77, -1.11, -1.963], [-7.693, 2.221, -1.963], [-3.846, 2.221, -1.963], [-5.77, 5.552, -1.963], [-7.693, -4.442, -1.963], [-1.923, 5.552, -1.963], [-1.923, -1.11, -1.963], [-3.846, 0.0, -1.178], [-5.77, 3.331, -1.178], [-1.923, 3.331, -1.178], [-3.846, 6.662, -1.178], [-5.77, -3.331, -1.178], [-7.693, -0.0, -1.178], [-1.923, 9.993, -1.178], [-3.846, 0.0, 1.178], [-5.77, 3.331, 1.178], [-1.923, 3.331, 1.178], [-3.846, 6.662, 1.178], [-5.77, -3.331, 1.178], [-7.693, -0.0, 1.178], [-1.923, 9.993, 1.178], [-1.923, 1.11, 1.963], [-3.846, 4.442, 1.963], [-7.693, -2.221, 1.963], [-1.923, 7.773, 1.963], [-3.846, -2.221, 1.963], [-5.77, 1.11, 1.963], [-7.693, 4.442, 1.963], [-1.923, 1.11, 4.318], [-3.846, 4.442, 4.318], [-7.693, -2.221, 4.318], [-1.923, 7.773, 4.318], [-3.846, -2.221, 4.318], [-5.77, 1.11, 4.318], [-7.693, 4.442, 4.318], [-7.693, -4.442, 5.104], [-1.923, 5.552, 5.104], [-5.77, -1.11, 5.104], [-7.693, 2.221, 5.104], [-1.923, -1.11, 5.104], [-3.846, 2.221, 5.104], [-5.77, 5.552, 5.104], [-7.734, 2.244, 7.388], [-3.861, 2.22, 7.42], [-1.989, 5.51, 7.474], [-7.644, -4.448, 7.461], [-5.793, -1.13, 7.5], [-5.815, 5.563, 7.501], [-1.911, -1.097, 7.514], [-7.753, 0.045, 8.202], [-3.862, 0.024, 8.259], [-1.911, 3.191, 8.279], [-9.586, 3.345, 8.293], [-5.793, 3.27, 8.255], [-5.79, -3.332, 8.41], [-3.92, 6.688, 8.386], [-2.066, 5.358, 10.323], [-7.722, 1.038, 10.379], [-8.637, 3.367, 10.476], [-3.76, 0.848, 10.496], [-5.294, -1.772, 10.576], [-5.696, 2.247, 10.498], [-2.016, 2.491, 10.639], [-6.219, 5.202, 10.661], [-4.241, 7.396, 10.821], [-7.519, -0.694, 11.923], [-0.682, 0.909, 11.951], [-2.583, -0.529, 12.116], [-3.83, 5.815, 12.551], [-6.642, 2.87, 12.646], [-1.837, 8.079, 12.734], [-5.427, -3.171, 12.915], [-0.716, 3.604, 13.068], [-5.169, 0.111, 13.176], [-5.865, 5.075, 13.747], [-6.633, -5.566, 14.065], [-3.888, 3.139, 12.642], [-2.997, -2.205, 14.223], [-7.754, -0.466, 14.815], [-2.045, 0.811, 14.791], [-3.295, 5.274, 15.341], [-6.302, 2.628, 15.461], [-5.64, -2.982, 15.71], [-4.842, 0.005, 16.46], [-0.967, 3.527, 16.514], [-5.75, 5.055, 17.321], [-1.847, 8.231, 16.106], [-7.063, -5.66, 17.542], [-2.693, -1.907, 17.695], [-7.609, -0.488, 17.896], [-3.624, 2.587, 17.97], [-5.565, -2.976, 19.008], [-1.806, 0.529, 19.541], [-6.701, 2.459, 18.824], [-2.904, 5.583, 18.629], [-1.701, 8.143, 20.139], [-5.457, 4.894, 20.338], [-0.855, 3.514, 20.075], [-4.924, 0.022, 19.91], [-6.522, -5.555, 20.68], [-2.878, -2.035, 21.085], [-7.446, -0.634, 21.688], [-3.549, 2.474, 21.512]]}, "structure_relaxed_in_r2scan": {"lattice_angstrom": [[-1.923, 9.993, 0.0], [-7.693, -6.662, 0.0], [0.304, 4.095, 37.264]], "species": ["Er", "Er", "Er", "Er", "Mg", "Mg", "Mg", "Mg", "Er", "Er", "Si", "Si", "Si", "Si", "Si", "Si", "Er", "Si", "Er", "Si", "Er", "Si", "Si", "Si", "Si", "Si", "Si", "Si", "Si", "Si", "Si", "Si", "Si", "Si", "Si", "Si", "Si", "Si", "Si", "Si", "Si", "Si", "Si", "Si", "Si", "Si", "Si", "Si", "Si", "Si", "Si", "Si", "Si", "Si", "Si", "Si", "Si", "Si", "Si", "Si", "Si", "Si", "Si", "Si", "Si", "Si", "Si", "Si", "Si", "Si", "Si", "Si", "Si", "Si", "Si", "Si", "Si", "Si", "Si", "Si", "Si", "Si", "Si", "Si", "Si", "Si", "Si", "Si", "Si", "Si", "Si", "Si", "Si", "Si", "Si", "Si", "Si", "Si", "Si", "Si", "Si", "Si", "Si", "Si", "Si", "Si", "Si", "Si", "Si", "Si", "Er", "Si", "Si", "Si", "Mg", "Si", "Si", "Er", "Si", "Si", "Si", "Si", "Si", "Si", "Er", "Si", "Er", "Er", "Si", "Mg", "Mg", "Mg", "Mg", "Er", "Er", "Er", "Er", "Mg", "Mg", "Mg", "Mg", "Er", "Er", "Er", "Er", "Mg", "Mg", "Mg", "Mg", "Er", "Er", "Er", "Er", "Mg", "Mg", "Mg", "Mg"], "cartesian_positions_angstrom": [[-3.197, 1.557, -15.487], [-3.591, 6.4, -15.126], [-7.001, -1.792, -15.171], [-7.945, 2.867, -15.059], [-6.711, 5.821, -14.454], [-5.844, 0.85, -14.009], [-1.35, -0.414, -14.008], [-4.882, 3.604, -13.578], [-1.841, 3.938, -13.063], [-4.11, -1.682, -12.685], [-3.483, 1.265, -12.655], [-6.584, -3.452, -12.63], [-6.986, -0.967, -12.498], [-4.064, 6.066, -12.5], [-7.003, -5.905, -12.462], [-7.028, 2.686, -12.302], [-1.468, 7.435, -12.183], [-3.773, 2.997, -11.052], [-6.334, 4.981, -10.835], [-3.906, 7.328, -10.546], [-5.622, 0.855, -10.524], [-2.781, -0.361, -10.546], [-5.892, -2.274, -10.518], [-8.138, -1.386, -10.455], [-0.668, 0.735, -10.48], [-1.505, 3.018, -10.345], [-5.8, 3.314, -8.436], [-7.797, -0.096, -8.373], [-3.909, 6.654, -8.273], [-3.75, -0.049, -8.308], [-5.775, -3.331, -8.291], [-7.696, -6.618, -8.298], [-1.93, 3.314, -8.087], [-5.787, 1.092, -7.557], [-1.96, 7.778, -7.518], [-3.918, 4.41, -7.491], [-7.669, 4.405, -7.483], [-3.872, -2.238, -7.441], [-7.678, -2.248, -7.401], [-1.914, 1.089, -7.396], [-7.693, -2.221, -5.104], [-1.923, 7.773, -5.104], [-5.77, 1.11, -5.104], [-7.693, 4.442, -5.104], [-1.923, 1.11, -5.104], [-3.846, 4.442, -5.104], [-3.846, -2.221, -5.104], [-5.77, -1.11, -4.318], [-7.693, 2.221, -4.318], [-3.846, 2.221, -4.318], [-5.77, 5.552, -4.318], [-7.693, -4.442, -4.318], [-1.923, 5.552, -4.318], [-1.923, -1.11, -4.318], [-5.77, -1.11, -1.963], [-7.693, 2.221, -1.963], [-3.846, 2.221, -1.963], [-5.77, 5.552, -1.963], [-7.693, -4.442, -1.963], [-1.923, 5.552, -1.963], [-1.923, -1.11, -1.963], [-3.846, 0.0, -1.178], [-5.77, 3.331, -1.178], [-1.923, 3.331, -1.178], [-3.846, 6.662, -1.178], [-5.77, -3.331, -1.178], [-7.693, 0.0, -1.178], [-1.923, 9.993, -1.178], [-3.846, 0.0, 1.178], [-5.77, 3.331, 1.178], [-1.923, 3.331, 1.178], [-3.846, 6.662, 1.178], [-5.77, -3.331, 1.178], [-7.693, 0.0, 1.178], [-1.923, 9.993, 1.178], [-1.923, 1.11, 1.963], [-3.846, 4.442, 1.963], [-7.693, -2.221, 1.963], [-1.923, 7.773, 1.963], [-3.846, -2.221, 1.963], [-5.77, 1.11, 1.963], [-7.693, 4.442, 1.963], [-1.923, 1.11, 4.318], [-3.846, 4.442, 4.318], [-7.693, -2.221, 4.318], [-1.923, 7.773, 4.318], [-3.846, -2.221, 4.318], [-5.77, 1.11, 4.318], [-7.693, 4.442, 4.318], [-7.693, -4.442, 5.104], [-1.923, 5.552, 5.104], [-5.77, -1.11, 5.104], [-7.693, 2.221, 5.104], [-1.923, -1.11, 5.104], [-3.846, 2.221, 5.104], [-5.77, 5.552, 5.104], [-7.744, 2.25, 7.396], [-3.864, 2.222, 7.416], [-1.977, 5.523, 7.464], [-7.669, -4.447, 7.478], [-5.782, -1.134, 7.502], [-5.8, 5.562, 7.502], [-1.903, -1.129, 7.517], [-7.741, 0.044, 8.206], [-3.834, 0.02, 8.251], [-1.937, 3.222, 8.3], [-9.595, 3.344, 8.327], [-5.797, 3.265, 8.258], [-5.787, -3.344, 8.406], [-3.907, 6.657, 8.445], [-2.003, 5.384, 10.331], [-7.716, 1.064, 10.402], [-8.622, 3.414, 10.526], [-3.725, 0.842, 10.49], [-5.283, -1.788, 10.567], [-5.674, 2.222, 10.502], [-2.009, 2.505, 10.687], [-6.149, 5.231, 10.609], [-4.189, 7.415, 10.841], [-7.478, -0.684, 11.945], [-0.663, 0.913, 12.056], [-2.557, -0.472, 12.171], [-3.796, 5.769, 12.516], [-6.577, 2.911, 12.608], [-1.856, 8.1, 12.71], [-5.384, -3.2, 12.851], [-0.667, 3.599, 13.059], [-5.118, 0.077, 13.203], [-5.812, 5.084, 13.799], [-6.618, -5.562, 14.142], [-3.819, 3.049, 12.987], [-2.98, -2.194, 14.221], [-7.745, -0.427, 14.722], [-1.981, 0.795, 14.832], [-3.172, 5.407, 15.248], [-6.342, 2.538, 15.368], [-5.654, -2.928, 15.57], [-4.85, 0.008, 16.384], [-0.934, 3.542, 16.395], [-5.734, 5.09, 16.904], [-1.82, 8.295, 16.136], [-6.988, -5.558, 17.466], [-2.728, -1.932, 17.517], [-7.617, -0.502, 17.743], [-3.639, 2.638, 17.654], [-5.58, -2.896, 18.786], [-1.862, 0.565, 19.087], [-6.693, 2.418, 18.58], [-2.885, 5.625, 18.429], [-1.661, 8.141, 19.95], [-5.513, 4.907, 19.937], [-0.876, 3.578, 19.826], [-4.977, 0.073, 19.732], [-6.56, -5.527, 20.576], [-2.916, -2.058, 20.731], [-7.495, -0.598, 21.667], [-3.629, 2.585, 21.143]]}}], "notes_on_the_results": {"why_null": "Values of interface_energy_J_per_m2 and interface_energy_with_no_reservoir_J_per_m2 that aren't known to be sound are left out.", "notes": ["in all of its cells the two crystals have mixed, so the interface isn't abrupt: the barrier there is that of the mixed layer found, and not of the contact's own crystal and face, and the interface energy includes the heat of that reaction, as far as this thin cell and short search let it go", "in cell 1 the thin contact has sheared, changed its structure or lost its order, as most atoms in its middle have left its crystal's sites, and the interface energy includes what that gained", "the bulk lattices, and any relaxation that isn't's, with its printed forces, are from older builds, which hold a lanthanide's 4f shell in the core by other PAW files: pslibrary's, with an added f projector"]}, "run_times": ["structure search with the learned potential PET-MAD, 2 runs (148 to 151 atoms): 673 to 879 s each on 16 vCPUs (AMD EPYC).", "r²SCAN relaxation in our DFT code (148 atoms): 360 s on 16 vCPUs (Intel Xeon).", "structure search with the learned potential PET-MAD, 2 runs (157 to 158 atoms): 608 to 1,046 s each on 16 vCPUs (AMD EPYC, Intel Xeon).", "r²SCAN relaxation of a contact's cell in our DFT code (157 atoms): 145 s on 16 vCPUs (AMD EPYC).", "r²SCAN single point of a contact's cell in our DFT code, 2 runs (148 to 157 atoms): 103 to 431 s each on 16 vCPUs (AMD EPYC, Intel Xeon).", "r²SCAN single point of the bulk semiconductor in our DFT code (2 atoms): 3 s on 16 vCPUs (AMD EPYC).", "r²SCAN single points of the bulk references in our DFT code, 2 runs (2 atoms): 4 to 5 s each on 16 vCPUs (AMD EPYC, Intel Xeon).", "r²SCAN single points of the bulk references in our DFT code, 2 runs (2 atoms): 4 to 7 s each on 8 vCPUs (AMD EPYC, Intel Xeon)."]}